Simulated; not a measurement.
{"material": "amorphous Si₃₂Te₆₃Se₅", "family": "infrared chalcogenide glasses", "design": {"base": "Te", "second": "Se", "second_percent": 5, "third": "Si", "third_percent": 32, "fourth": null, "fourth_percent": 0}, "nominal_atomic_percent": {"Se": 5.0, "Si": 32.0, "Te": 63.0}, "method": "One cell of this glass, which learned potentials quenched from the melt and DFT then relaxed. One cell's values scatter about the glass's. The melts were cooled under a load, which was chosen to bring six trial glasses near their measured densities. So fast a quench leaves more disorder than a real glass has, and the composition may really crystallise or unmix. VASP then calculated the cells in r²SCAN+rVV10 at one k-point, without spin. A learned potential proposes how the ions follow a strain or a field, and directions in which it slides are pinned. That can leave one cell's modulus a fifth too high. The moduli are Voigt's averages, an upper bound. Neighbours are counted within 0.4 Å of the sum of their covalent radii but not across four-membered rings, and their means are over the atoms. The mean bond length averages each kind of bond's median. The formation energy is from the elements' crystals and molecules, with no correction. The electrons' responses are plain r²SCAN's. The spectrum is of independent electrons on a finer mesh, with the empty bands raised by HSE06's shift. Tauc's line is fitted where α is 100,000 to 400,000 per cm. The index is at 1550 nm, from that spectrum alone. The index leaves out the defects' absorption, below the Tauc gap or under 0.25 eV in r²SCAN. A nearly gapless cell's index can be a fifth from the others'.", "check_against_measurements": {"summary": "Against measurements on chalcogenide films and glasses, this method's mean error, and its root-mean-square error in a change, were: density 3% low and 4% (32 cases, and 1 with no value); Young's modulus 14% low and 20% (32 cases); index 7% high and 11% (18 cases); dielectric constant κ 4% high and 24% (8 cases, and 2 with no value); Tauc gap 22% low and 29% (27 cases). Over amorphous materials of all sorts, they were 1% high and 2% for 50 bond lengths, and 1% high and 13% for 53 coordination numbers. Between like materials the Tauc gap did no better than predicting no change. There were too few cases to judge dielectric constant κ. No formation energy or thermal conductivity was compared.", "properties": {"density": {"bar": "met", "least_change_taken_as_resolved": "10%"}, "Young's modulus": {"bar": "missed, with an error in a change of 20%, against a bar of 13% and 44% for predicting no change", "least_change_taken_as_resolved": "22%"}, "refractive index": {"bar": "missed, with an error in a change of 11%, against a bar of 3.5% and 22% for predicting no change", "least_change_taken_as_resolved": "13%"}, "mean bond length": {"bar": "missed, with an error in a change of 2.7% among films, against a bar of 2% and 22% for predicting no change", "least_change_taken_as_resolved": "4%"}, "mean coordination number": {"bar": "missed, with an error in a change of 13% (15% among films), against a bar of 10% and 69% for predicting no change", "least_change_taken_as_resolved": "17%"}}, "failed": {"Tauc gap, between like materials": "an error in a change of 29%, against a bar of 9% and 24% for predicting no change"}}, "atoms_in_the_cell": {"Se": 5, "Si": 32, "Te": 63}, "density_g_per_cm3": 4.37, "youngs_modulus_gpa": 19.471, "mean_coordination": 2.64, "mean_bond_length_angstrom": 2.531, "formation_energy_ev_per_atom": -0.005, "static_dielectric_constant": 12.096, "refractive_index": 3.036, "tauc_gap_ev": 1.074, "bulk_modulus_gpa": 15.068, "shear_modulus_gpa": 7.578, "electronic_dielectric_constant": 8.698, "hse06_gap_between_levels_at_gamma_ev": 1.16, "failures": [], "structure_from_the_learned_potential": {"cubic_cell_side_angstrom": 15.257, "positions_angstrom": {"Se": [[1.412, 13.593, 14.125], [0.251, 8.833, 0.244], [1.875, 9.523, 5.669], [5.072, 5.64, 9.426], [11.272, 13.321, 9.757]], "Si": [[6.031, 5.906, 11.517], [14.826, 8.08, 13.445], [7.165, 1.987, 3.949], [6.531, 5.059, 6.081], [11.714, 12.121, 15.137], [7.068, 5.603, 8.291], [12.124, 13.242, 13.117], [0.321, 5.254, 6.17], [13.165, 9.553, 12.709], [4.304, 10.022, 1.077], [10.673, 12.585, 6.35], [15.19, 1.469, 9.02], [7.043, 12.017, 6.603], [12.25, 6.04, 11.537], [0.414, 2.088, 6.749], [14.868, 14.454, 15.234], [8.205, 5.214, 4.41], [5.811, 0.465, 0.642], [2.519, 0.459, 1.731], [1.996, 7.341, 0.27], [3.144, 7.653, 13.525], [2.493, 10.565, 7.663], [7.914, 0.644, 12.703], [9.541, 13.321, 8.278], [10.342, 14.025, 11.708], [7.445, 4.038, 11.545], [2.204, 13.829, 9.185], [15.213, 9.045, 6.862], [2.895, 13.641, 0.611], [11.569, 7.204, 3.819], [5.554, 8.465, 7.078], [12.987, 9.153, 5.946]], "Te": [[11.553, 10.478, 7.501], [3.391, 0.833, 8.994], [11.536, 0.159, 2.762], [10.551, 4.395, 1.5], [0.277, 6.87, 8.094], [8.75, 12.322, 4.754], [2.675, 11.66, 2.163], [8.1, 10.57, 15.09], [2.86, 12.293, 10.934], [8.045, 11.343, 8.803], [12.849, 2.071, 9.764], [13.033, 4.825, 9.445], [7.926, 7.912, 7.767], [5.852, 14.212, 7.191], [5.158, 13.602, 14.718], [13.571, 12.819, 1.474], [8.851, 4.295, 13.649], [7.291, 8.008, 11.967], [5.465, 10.411, 5.452], [0.557, 0.062, 5.27], [5.959, 2.582, 6.087], [1.183, 4.941, 0.383], [9.864, 6.642, 12.58], [6.604, 10.376, 2.133], [13.948, 11.837, 12.03], [8.277, 0.204, 8.099], [3.105, 0.394, 4.204], [8.084, 1.224, 15.158], [6.268, 15.056, 3.066], [12.37, 8.414, 10.583], [12.435, 13.95, 5.324], [12.874, 5.637, 2.342], [9.048, 7.374, 3.369], [3.653, 7.797, 2.081], [0.136, 1.196, 1.415], [7.059, 4.004, 2.481], [13.607, 5.845, 13.688], [4.319, 5.423, 13.292], [6.028, 1.95, 11.653], [2.031, 4.419, 3.0], [7.916, 13.435, 12.138], [9.608, 1.321, 4.652], [1.698, 2.272, 10.608], [13.765, 3.543, 5.941], [4.222, 9.35, 9.062], [12.603, 9.503, 3.48], [1.416, 8.054, 11.727], [2.32, 3.741, 6.546], [10.114, 3.98, 5.52], [9.506, 12.748, 0.924], [14.931, 14.238, 9.086], [4.454, 9.84, 13.792], [8.811, 4.17, 9.407], [10.191, 1.295, 11.877], [11.704, 2.157, 0.483], [2.912, 12.916, 6.881], [13.366, 0.141, 13.469], [12.038, 6.79, 6.262], [3.94, 2.148, 0.486], [4.561, 6.6, 5.64], [11.5, 9.649, 14.603], [0.578, 6.562, 4.04], [0.273, 10.573, 8.843]]}}, "structure_relaxed_by_dft": {"cubic_cell_side_angstrom": 15.249, "positions_angstrom": {"Se": [[1.344, 13.534, 14.098], [0.217, 8.771, 0.2], [2.044, 9.47, 5.713], [5.063, 5.745, 9.426], [11.379, 13.41, 9.75]], "Si": [[6.107, 5.824, 11.474], [14.839, 8.025, 13.375], [7.054, 1.967, 3.941], [6.434, 5.05, 6.032], [11.729, 11.968, 15.123], [7.031, 5.553, 8.227], [12.1, 13.09, 13.107], [0.151, 5.223, 6.217], [13.109, 9.442, 12.683], [4.337, 10.034, 1.146], [10.898, 12.848, 6.327], [15.174, 1.465, 9.028], [7.18, 12.068, 6.524], [12.127, 6.026, 11.6], [0.254, 1.983, 6.725], [14.775, 14.305, 15.248], [8.095, 5.198, 4.354], [5.711, 0.411, 0.689], [2.433, 0.421, 1.753], [2.027, 7.358, 0.28], [3.218, 7.734, 13.56], [2.664, 10.594, 7.659], [7.814, 0.481, 12.67], [9.674, 13.375, 8.235], [10.336, 13.917, 11.705], [7.323, 3.845, 11.491], [2.345, 13.879, 9.2], [0.125, 8.987, 6.905], [2.805, 13.609, 0.605], [11.574, 7.199, 3.897], [5.636, 8.506, 7.036], [13.168, 9.22, 5.941]], "Te": [[12.173, 10.932, 7.457], [3.338, 0.977, 8.816], [11.66, 0.907, 2.798], [10.461, 4.813, 1.236], [0.309, 6.806, 8.15], [8.959, 12.456, 4.726], [2.64, 11.634, 2.179], [7.968, 10.763, 14.955], [3.105, 12.351, 10.927], [8.267, 11.303, 8.656], [12.82, 1.97, 9.848], [12.622, 4.711, 9.471], [8.001, 7.819, 7.63], [5.885, 14.156, 7.264], [5.066, 13.571, 14.716], [13.571, 12.62, 1.476], [8.575, 3.962, 13.702], [7.806, 7.709, 11.627], [5.608, 10.43, 5.363], [0.327, 15.224, 5.19], [5.81, 2.58, 6.045], [1.289, 4.945, 0.384], [9.862, 6.394, 13.088], [6.673, 10.351, 2.12], [13.921, 11.709, 11.995], [8.366, 0.234, 7.942], [2.943, 0.328, 4.223], [8.018, 1.019, 15.147], [6.158, 15.005, 3.109], [12.149, 8.352, 10.587], [12.311, 14.763, 5.672], [12.85, 5.574, 2.435], [9.047, 7.399, 3.425], [3.641, 7.81, 2.136], [0.035, 1.102, 1.398], [6.97, 3.957, 2.426], [13.673, 5.742, 13.588], [4.479, 5.547, 13.366], [5.901, 1.76, 11.628], [1.852, 4.359, 3.093], [7.883, 13.302, 11.961], [9.555, 1.318, 4.727], [1.715, 2.465, 10.47], [13.556, 3.514, 6.13], [4.531, 9.592, 9.054], [12.64, 9.476, 3.481], [1.52, 8.082, 11.734], [2.142, 3.653, 6.386], [10.036, 3.998, 5.443], [9.554, 12.734, 0.86], [15.065, 14.216, 9.287], [4.575, 9.874, 13.858], [8.7, 4.036, 9.372], [10.102, 1.193, 11.926], [11.506, 2.405, 0.397], [2.973, 12.971, 6.847], [13.223, 0.043, 13.548], [12.052, 6.952, 6.37], [3.881, 2.127, 0.518], [4.475, 6.632, 5.721], [11.426, 9.5, 14.566], [0.356, 6.526, 4.051], [0.479, 10.53, 8.885]]}}, "run_times": ["melt and quench on a learned NEP in LAMMPS, and an anneal on PET-MAD-S 1.6, 6 runs (100 atoms): 606 to 1,341 s each on 4 vCPUs (AMD EPYC, Intel Xeon).", "r²SCAN+rVV10 relaxation in VASP, 6 runs (100 atoms): 476 to 884 s each on 16 vCPUs (AMD EPYC, Intel Xeon).", "r²SCAN response to a field in VASP, 4 runs (100 atoms): 931 to 3,023 s each on 16 vCPUs (AMD EPYC, Intel Xeon).", "r²SCAN+rVV10 force constants in VASP, 4 runs (100 atoms): 528 to 917 s each on 16 vCPUs (Intel Xeon).", "r²SCAN+rVV10 elastic constants in VASP, 6 runs (100 atoms): 846 to 1,518 s each on 16 vCPUs (AMD EPYC, Intel Xeon).", "HSE06 levels in VASP, 4 runs (100 atoms): 139 to 203 s each on 16 vCPUs (AMD EPYC, Intel Xeon).", "r²SCAN optical spectrum in VASP, 4 runs (100 atoms): 429 to 609 s each on 16 vCPUs (AMD EPYC, Intel Xeon)."]}